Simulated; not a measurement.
{"formula": "NbCoRh2", "space_group": "P4/mmm", "property": "magnetic ordering temperature, exchange couplings and magnons", "method": {"name": "r²SCAN linear response, with a classical Monte Carlo", "program": "The DFT code and UppASD 6.0.2"}, "notes": ["The spins are turned slightly, with all the electrons free to relax, and the energy is mapped on E = −Σ J e·e over pairs of unit vectors, so a positive J favours parallel spins.", "The model leaves out anisotropy, which can hold a collinear order against a small gain.", "The Curie–Weiss temperature is much rougher than an ordering temperature, and can have the wrong sign where couplings compete.", "A coupling's neighbours are the number of such pairs that an atom of its first site has, on average.", "The remaining notes are on the crystal's structure and ground state.", "r²SCAN puts the magnetic metals Cr, Fe and Co too low in energy beside many of their compounds, so one that has been made can seem unstable, most of all where that element is among its competing phases.", "r²SCAN can give a metal moments that are too large, or that the real one lacks, and can choose the wrong order."], "caution": "Some of these results are doubtful; see the notes after them.", "structure": {"cell": {"a": 3.86, "c": 3.725}, "sites": [["Nb", "1a", 0, 0, 0], ["Co", "1c", 0.5, 0.5, 0], ["Rh", "2e", 0, 0.5, 0.5]], "relaxed_in": "r²SCAN", "starting_structure": "a calculated one from the Alexandria database"}, "values": {"neel_temperature_K": null, "mean_field_temperature_K": null, "curie_weiss_temperature_K": 328, "model_keeps_the_order": false, "magnon_bandwidth_meV": null, "mean_spins_with_what_they_induce_μB": {"Co": 1.46}, "chief_couplings": [{"pair": "Co–Co", "distance_Å": 3.73, "neighbours": 2, "spins": "parallel", "J_meV": 25.9}, {"pair": "Co–Co", "distance_Å": 3.86, "neighbours": 1, "spins": "parallel", "J_meV": 15.5}, {"pair": "Co–Co", "distance_Å": 3.86, "neighbours": 3, "spins": "33% opposed", "J_meV": 11.0}, {"pair": "Co–Co", "distance_Å": 5.36, "neighbours": 4, "spins": "half opposed", "J_meV": -7.1}, {"pair": "Co–Co", "distance_Å": 5.36, "neighbours": 4, "spins": "parallel", "J_meV": 1.1}, {"pair": "Co–Co", "distance_Å": 5.46, "neighbours": 2, "spins": "parallel", "J_meV": 2.9}, {"pair": "Co–Co", "distance_Å": 5.46, "neighbours": 2, "spins": "opposed", "J_meV": -0.4}, {"pair": "Co–Co", "distance_Å": 6.61, "neighbours": 4, "spins": "parallel", "J_meV": 2.5}, {"pair": "Co–Co", "distance_Å": 6.61, "neighbours": 4, "spins": "opposed", "J_meV": 0.9}, {"pair": "Co–Co", "distance_Å": 9.24, "neighbours": 8, "spins": "half opposed", "J_meV": 0.7}]}, "ground_state": {"method": "r²SCAN", "program": "dft", "energy_above_hull_meV_per_atom": 14, "magnetic_order": "antiferromagnetic", "kind_of_order_is_decided_in_this_method": false}, "notes_on_the_results": {"notes": ["With all its spins parallel, the crystal lies 2.7 meV per spin above this order in r²SCAN, which is far more than in the model. So its spins don't follow the model, and none of these values can be relied on.", "In this calculation it is a metal. The moments on Nb (0.30 μB) and Rh (0.11 μB) count as induced, and not as spins. Induced moments are by Hirshfeld's partitioning.", "All of one atom's couplings add up to: Co +99.6 meV. In such a sum each counts as positive where it favours this order. The model fades them out between 12 and 24 Å, and each sum is of the faded ones, though the chief couplings are given whole. Pairs that the crystal's symmetry relates have different couplings in this order, which no Heisenberg model on a rigid lattice would give. One cause may be that the order strains the cell, so that the pairs' lengths differ from those listed by up to 0.02 Å. The couplings are therefore averaged for all but the magnons, and then add up to: Co +65.3 meV. In the model, parallel spins lie 9.7 meV per spin below this order, with the structure held.", "Cooled in UppASD, the model ends in a spiral or canted state, 9.7 meV per spin below this order. That gain is 23.0% of the cooled state's energy. In that state the Co–Co pairs at 3.86 Å that are opposed in this order have a mean cosine of +1.00, and the Co–Co pairs at 6.61 Å that are opposed in this order have a mean cosine of +0.96.", "In a classical Monte Carlo (UppASD) the cooled state orders at 151 K, against 328 K in mean field. Since that state isn't the collinear order that was calculated, neither of its temperatures is given as a value. Couplings from small turns may not hold so far from the calculated order, so they suggest only that turning some spins would lower it. The order's stiffness depends on distant couplings, which fade out of the model between 12 and 24 Å, so the Monte Carlo's figure is rough.", "The response is on a k-mesh of 400 points, with a smearing of 0.1 eV.", "A metal's distant couplings converge slowly. In our test on 142 metals of up to 16 atoms, by the force theorem, a k-mesh 1.5 times as fine, with the couplings faded out by 36 Å, changed the mean-field temperature by a median 1%. It changed those stiffnesses and magnon speeds that we would give as values by a median 3%, and one in ten by over 14%, and it reversed the order's stability against small turns in 9 of the metals.", "The remaining notes are on the crystal's structure and ground state.", "The magnetic order is undecided, since the lowest states are too close to rank with confidence.", "In its magnetic order, a distortion strains the crystal by up to 0.4%, which is averaged out in the structure that is given."]}, "run_times": {"this_property": ["r²SCAN single point (16 atoms, 64 k-points, spin-polarised, light settings): 37 s on 4 vCPUs (Intel Xeon).", "r²SCAN single point with exchange couplings (16 atoms, 400 k-points, spin-polarised): 33 min on 16 vCPUs (Intel Xeon).", "UppASD, classical Heisenberg Monte Carlo temperature scan with the model's ground state and spin waves (4 spins and 2,088 couplings per cell, supercells of some thousands of spins): 31 min on 2 vCPUs (AMD EPYC).", "Together these used 9.8 vCPU-hours."]}}